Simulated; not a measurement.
{"formula": "Cr7C3", "space_group": "Pnma", "property": "relaxed structure and ground state", "method": {"name": "BLYP", "program": "dft", "in_general": "The crystal is relaxed with density functional theory in a plane-wave PAW code, using BLYP, a GGA functional, with spin. DFT starts from a learned potential's guess (PET-MAD or PET-OMat) where that lies near the starting structure, and from the starting structure too where the guess goes far. A few collinear magnetic orders are tried wherever a moment survives, and the relaxation keeps the starting symmetry unless such an order lowers it. All this is at 0 K, for perfectly ordered crystals, without zero-point energy, spin–orbit coupling, a Hubbard U or long-range dispersion forces."}, "structure": {"cell": {"a": 4.596, "b": 6.921, "c": 12.253}, "sites": [["Cr", "4c", 0.0613, 0.25, 0.1268], ["Cr", "4c", 0.2214, 0.25, 0.7082], ["Cr", "4c", 0.2335, 0.25, 0.9184], ["Cr", "8d", 0.0762, 0.0673, 0.3142], ["Cr", "8d", 0.2443, 0.0661, 0.5284], ["C", "4c", 0.4613, 0.25, 0.0593], ["C", "8d", 0.0216, 0.0352, 0.8375]], "relaxed_in": "BLYP", "starting_structure": "a measured one from the Crystallography Open Database", "before_relaxation": {"space_group": "Pnma", "cell": {"a": 4.526, "b": 7.01, "c": 12.142}, "sites": [["Cr", "4c", 0.057, 0.25, 0.126], ["Cr", "4c", 0.25, 0.25, 0.706], ["Cr", "4c", 0.261, 0.25, 0.916], ["Cr", "8d", 0.056, 0.064, 0.311], ["Cr", "8d", 0.25, 0.065, 0.521], ["C", "4c", 0.459, 0.25, 0.062], ["C", "8d", 0.028, 0.029, 0.842]]}}, "values": {"volume_Å3_per_atom": 9.74, "density_g_per_cm3": 6.82, "formation_energy_eV_per_atom": -0.009, "band_gap_eV": 0.0, "magnetic_order": "none"}, "measured": ["Measured at an unlisted temperature: a = 4.526 Å, b = 7.010 Å and c = 12.142 Å (Annales de Chimie (Paris) 5, 461, 1970; COD 1009019). The relaxed volume is 1.2% larger. In the measured cell, the relaxed fractional coordinates put every atom within 0.14 Å of its measured place."], "notes_on_the_results": {"notes": ["Relaxed Cr₇C₃: space group Pnma, 40 atoms in the primitive cell, 9.74 Å³ per atom, 6.82 g/cm³", "Neighbours: Cr1 and Cr4 have 3 C at 2.00 to 2.07 Å and 11 Cr at 2.53 to 2.79 Å. Cr2 has 4 C (2 at 2.10 and 2 at 2.36 Å, the nearest two 90° apart) and 11 Cr at 2.52 to 2.82 Å. Cr3 has 3 C (1 at 2.02 and 2 at 2.03 Å) and 12 Cr at 2.57 to 2.82 Å. Cr5 has 4 C (2 at 2.09 to 2.11 and 2 at 2.41 to 2.67 Å, the nearest two 147° apart) and 11 Cr at 2.52 to 2.75 Å. C1 has 8 Cr (6 at 2.02 to 2.11 and 2 at 2.41 Å). C2 has 8 Cr (6 at 2.00 to 2.10, 1 at 2.36 and 1 at 2.67 Å).", "Formation energy: −0.009 eV per atom, from antiferromagnetic bcc Cr (space group Im-3m) and graphite (space group P6_3/mmc).", "Magnetism: no moments. No lower state came from starting with parallel or opposed spins.", "Band gap (BLYP): none, so it is a metal. The density of states at the Fermi level, averaged over about 0.1 eV, is 0.82 per eV per atom."]}, "run_times": {"this_calculation": ["The learned potential PET-OMat, first guess at the structure, which DFT may not use (40 atoms): 16 s on 4 vCPUs (AMD EPYC).", "BLYP single point, 2 runs (40 atoms): 95 s (96 k-points, light settings) and 1.8 min (30 k-points, spin-polarised) on 4 vCPUs (Intel Xeon).", "BLYP single point, 36 runs: from 19 s (40 atoms, 108 k-points, light settings) to 1.8 min (40 atoms, 80 k-points, spin-polarised, light settings) on 16 vCPUs, summing to 27 min.", "BLYP relaxation, 3 runs (40 atoms): from 60 s (112 k-points, 10 steps) to 3.4 min (108 k-points, spin-polarised, 10 steps) on 16 vCPUs (AMD EPYC), summing to 7.2 min.", "BLYP single point with band energies (40 atoms, 126 k-points, bands at 126 k-points): 45 s on 16 vCPUs (AMD EPYC).", "Together these used 9.5 vCPU-hours."]}}